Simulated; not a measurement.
{"formula": "Rb3Na2UF9", "space_group": "P-3m1", "property": "refractive index and optical absorption", "method": {"name": "r²SCAN+U by independent particles, moved to HSE06's gap, without excitons, local fields, phonons or spin–orbit coupling", "program": "dft", "known_error": "We have no test on magnets, and in our tests on 54 other crystals with direct gaps over 1.2 eV, it missed the refractive index measured below the gap by 3% on average."}, "notes": ["In a magnet one shift for all transitions is crude, and those within an ion's own shell, which colour many such crystals, are missing. With uranium, spin–orbit coupling could lower the edge by anything from almost nothing to about 1.2 eV, and no value from this spectrum is corrected for that. If p, d or f levels of uranium form a band edge, spin–orbit coupling mixes them, which can brighten a weak or forbidden transition, though not one that parity forbids, and can shrink the spread between polarisations. r²SCAN+U misplaces the f levels of uranium, so the transitions from or to them are unreliable.", "Spin–orbit coupling, which is left out, splits a partly filled f shell, and may change the gap and this spectrum markedly.", "The onsets share the error of HSE06's gap. We have no test on such magnets, and in our tests on four magnetic dioxides of actinides HSE06 missed the measured gap by 0.3 eV on average.", "The remaining notes are on the crystal's structure and ground state.", "The ground state's moments on uranium are the spins alone, without the orbital moments that spin–orbit coupling brings. The real moments on uranium, and their order, may be quite different, or they may vanish.", "In our tests on UO₂, CeO₂ and CeF₃, the gap in r²SCAN+U was about 1 to 3 eV too narrow (against the measured gaps in Chen and Kaltsoyannis, J. Phys. Chem. C 126, 11426, 2022; Lukens et al., Chemical Science, 2023; and Itoh et al., Journal of Luminescence, 2009).", "With spin–orbit coupling a gap in r²SCAN+U is usually too narrow, so it needn't be nearer the real one than the gap without.", "r²SCAN+U can choose the wrong magnetic order, or give one to a crystal that really has none."], "caution": "The crystal's structure or ground state is in some doubt; see the notes after the results.", "values": {"refractive_index_at_long_wavelengths": 1.45, "electronic_permittivity": 2.1, "refractive_index_at_589_nm": 1.46, "refractive_index_at_589_nm_by_polarisation": {"across c": 1.45, "along c": 1.47}, "birefringence_at_long_wavelengths": 0.014, "birefringence_at_589_nm": 0.014, "abbe_number": 77, "onset_of_direct_absorption_at_1_per_μm_eV": 5.92, "onset_above_band_gap_eV": 2.28, "onset_of_direct_absorption_at_10_per_μm_eV": 6.52, "direct_absorption_at_589_nm_per_μm": 0, "efficiency_of_an_ideal_solar_cell_0.5_μm_thick_by_direct_absorption_percent": 0.0}, "structure": {"cell": {"a": 6.202, "c": 8.144}, "sites": [["Rb", "1a", 0, 0, 0], ["Rb", "2d", "1/3", "2/3", 0.2465], ["Na", "2d", "1/3", "2/3", 0.8421], ["U", "1b", 0, 0, 0.5], ["F", "3e", 0.5, 0, 0], ["F", "6i", 0.1604, 0.8396, 0.6644]], "relaxed_in": "r²SCAN+U (U = 1 eV on uranium)", "starting_structure": "a calculated one from the Alexandria database"}, "ground_state": {"method": "r²SCAN+U", "program": "dft", "energy_above_hull_meV_per_atom": 65, "magnetic_order": "ferromagnetic", "kind_of_order_is_decided_in_this_method": false}, "notes_on_the_results": {"notes": ["Every transition is moved up by 1.36 eV, which makes the least direct gap 3.65 eV, as in HSE06. That is also its band gap.", "The transition across r²SCAN+U's least direct gap, at M, is forbidden or nearly so: its Kane energy 2|p|²/m is under 0.01 eV. No transition at that point up to 3.0 eV higher has a mean Kane energy of 1 eV.", "Direct absorption that is under 1 per μm, but can still matter in a thick piece, begins at the least direct gap of 3.65 eV.", "Some polarisation reaches 1 per μm at 5.88 eV, and at 6.36 eV all of them do, a spread of 0.48 eV. By axis, it is first reached at 6.36 eV across c and 5.88 eV along c. In between, the strongest absorption falls back to 1.2 per μm, at 6.08 eV.", "Up to 11 eV, the mean ε₂, smoothed by 0.1 eV, has peaks of 0.52 at 6.6 eV, 0.48 at 8.6 eV and 1.0 at 10.1 eV.", "The remaining notes are on the crystal's structure and ground state.", "The magnetic order is undecided, since the lowest states are too close to rank with confidence."]}, "run_times": {"this_property": ["HSE06 single point with band energies, 2 runs (15 atoms, 36 k-points, bands at 3 k-points, spin-polarised): 1.7 to 3.3 min each on 16 vCPUs (Intel Xeon).", "PBEsol+U single point, 2 runs (15 atoms, 18 k-points, spin-polarised): 13 to 15 s each on 4 vCPUs (Intel Xeon).", "PBEsol+U search for the lowest filling of the orbitals (15 atoms, 18 k-points, spin-polarised, light settings): 44 s on 4 vCPUs (Intel Xeon).", "r²SCAN+U single point with independent-particle optics, 2 runs (15 atoms, 144 k-points, spin-polarised): 85 s (1 k-point for the optics, 36 empty bands) and 27 min (66 empty bands, k·p interpolation between the k-points) on 4 vCPUs (Intel Xeon).", "Together these used 3.3 vCPU-hours."]}}